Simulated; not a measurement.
{"formula": "C24H36CoN2O8", "space_group": "P1", "property": "effective masses", "method": {"name": "r²SCAN+rVV10 without spin–orbit coupling or phonons, as the bare bands' conductivity masses, averaged over each edge's carriers at 300 K", "program": "The DFT code and BoltzTraP2 26.3.1"}, "notes": ["A carrier's mass is the harmonic mean over directions.", "The distance to the next band is the least at one k-point, among the states within 0.1 eV of the edge.", "A density-of-states mass is that of one band with both spins which would hold as many carriers.", "The moments are held in their order, which a real crystal may have lost at 300 K. Another order, even of nearly the same energy, can halve or double a heavy mass.", "Values are capped at 50 mₑ. A heavier mass is only rough, and the interpolation's noise can make it far too light.", "Coordinates of k are in the reciprocal axes of the conventional cell.", "The remaining notes are on the crystal's structure and ground state.", "Without a U, the gap in r²SCAN+rVV10 of a compound with moments on an open d shell can be several times too narrow.", "r²SCAN+rVV10 can choose the wrong magnetic order, or give one to a crystal that really has none."], "caution": "Some of these results are doubtful; see the notes after them.", "values": {"electron_mass_mₑ": "over 50", "electron_masses_by_direction_mₑ": {"along a": "over 50", "at 16° from the normal to the ac plane": "over 50", "at 17° from c": "over 50"}, "electron_density_of_states_mass_mₑ": 13, "effective_density_of_conduction_states_at_300_K_per_cm3": 1.2e+21, "conduction_bottom_at": "zone-boundary point k = (0.5, 0.5, 0)", "distance_to_the_next_conduction_band_of_its_spin_eV": 1.18, "distance_to_the_conduction_bottom_of_the_other_spin_eV": 1.38, "hole_mass_mₑ": "over 50", "hole_masses_by_direction_mₑ": {"along a": 49, "at 4° from the normal to the ac plane": "over 50", "at 8° from c": "over 50"}, "hole_density_of_states_mass_mₑ": 12, "effective_density_of_valence_states_at_300_K_per_cm3": 1e+21, "valence_top_at": "zone-boundary point k = (0, 0.5, 0)", "distance_to_the_next_valence_band_of_its_spin_eV": 0.19, "distance_to_the_valence_top_of_the_other_spin_eV": 0.08}, "structure": {"cell": {"a": 7.092, "b": 8.573, "c": 10.73, "alpha": 71.39, "beta": 82.98, "gamma": 84.19}, "sites": [["N", "1a", -0.0113, -0.01, 0.0011], ["N", "1a", 0.2446, 0.439, 0.7559], ["H", "1a", -0.011, 0.8551, 0.2046], ["H", "1a", 0.0523, 0.6203, 0.8032], ["H", "1a", 0.1815, 0.6285, 0.5798], ["H", "1a", 0.168, 0.8456, 0.9038], ["H", "1a", 0.2157, 0.5231, 0.9214], ["H", "1a", 0.248, 0.4673, 0.4269], ["H", "1a", 0.2938, 0.6732, 0.7697], ["H", "1a", 0.287, 0.9491, 0.6631], ["H", "1a", 0.2948, 0.2845, 0.5554], ["H", "1a", 0.2671, 0.7283, 0.1084], ["H", "1a", 0.3376, 0.195, 0.0709], ["H", "1a", 0.3416, 0.8317, 0.2092], ["H", "1a", 0.3696, 0.92, 0.0344], ["H", "1a", 0.4403, 0.1364, 0.2474], ["H", "1a", 0.4493, 0.4483, 0.5108], ["H", "1a", 0.4918, 0.397, 0.8508], ["H", "1a", 0.5226, 0.063, 0.4765], ["H", "1a", 0.5373, 0.4677, 0.678], ["H", "1a", 0.5442, 0.5207, 0.0208], ["H", "1a", 0.5822, 0.8152, 0.3434], ["H", "1a", 0.6338, 0.7511, 0.8161], ["H", "1a", 0.6342, 0.6529, 0.1839], ["H", "1a", 0.6408, 0.9352, 0.7314], ["H", "1a", 0.7423, 0.5133, 0.958], ["H", "1a", 0.7066, 0.9958, 0.9577], ["H", "1a", 0.7275, 0.9569, 0.1266], ["H", "1a", 0.7373, 0.7181, 0.5505], ["H", "1a", 0.8299, 0.3909, 0.2391], ["H", "1a", 0.8469, 0.235, 0.7067], ["H", "1a", 0.8905, 0.5066, 0.7054], ["H", "1a", 0.8787, 0.975, 0.392], ["H", "1a", 0.9598, 0.9033, 0.6199], ["H", "1a", 0.9483, 0.1548, 0.1693], ["H", "1a", 0.9822, 0.2911, 0.449], ["H", "1a", 0.9402, 0.9047, 0.8461], ["H", "1a", 0.9633, 0.745, 0.9979], ["Co", "1a", 0.1058, 0.2182, 0.8755], ["C", "1a", 0.0211, 0.9929, 0.4101], ["C", "1a", 0.0174, 0.8625, 0.9341], ["C", "1a", 0.0673, 0.9524, 0.5393], ["C", "1a", 0.0816, 0.9383, 0.1277], ["C", "1a", 0.0917, 0.0951, 0.1669], ["C", "1a", 0.154, 0.0583, 0.3033], ["C", "1a", 0.1796, 0.4937, 0.6189], ["C", "1a", 0.1996, 0.5724, 0.8158], ["C", "1a", 0.2488, 0.977, 0.5632], ["C", "1a", 0.277, 0.8499, 0.118], ["C", "1a", 0.3015, 0.4179, 0.5238], ["C", "1a", 0.3351, 0.0835, 0.3281], ["C", "1a", 0.3818, 0.0422, 0.4576], ["C", "1a", 0.4487, 0.388, 0.7591], ["C", "1a", 0.4872, 0.2076, 0.7664], ["C", "1a", 0.6735, 0.7022, 0.364], ["C", "1a", 0.6997, 0.6111, 0.276], ["C", "1a", 0.7295, 0.2105, 0.0077], ["C", "1a", 0.761, 0.6479, 0.4809], ["C", "1a", 0.7831, 0.0288, 0.0272], ["C", "1a", 0.8111, 0.463, 0.307], ["C", "1a", 0.8755, 0.501, 0.511], ["C", "1a", 0.8977, 0.4075, 0.4242], ["C", "1a", 0.972, 0.4474, 0.6368], ["O", "1a", 0.1993, 0.2107, 0.0632], ["O", "1a", 0.3529, 0.1135, 0.8174], ["O", "1a", 0.5661, 0.2499, 0.0506], ["O", "1a", 0.6442, 0.5935, 0.9771], ["O", "1a", 0.6492, 0.1562, 0.7293], ["O", "1a", 0.6567, 0.8234, 0.7257], ["O", "1a", 0.8514, 0.3141, 0.9456], ["O", "1a", 0.9789, 0.272, 0.6977]], "relaxed_in": "r²SCAN+rVV10", "starting_structure": "a measured one from the Crystallography Open Database"}, "ground_state": {"method": "r²SCAN+rVV10", "program": "dft", "energy_above_hull_meV_per_atom": 138, "magnetic_order": "ferromagnetic", "kind_of_order_is_decided_in_this_method": false}, "notes_on_the_results": {"notes": ["Electrons, whose edge lies at the zone-boundary point k = (0.5, 0.5, 0): 270 mₑ along a, 4000 at 16° from the normal to the ac plane and 7800 at 17° from c, with a harmonic mean of 740. Their density-of-states mass, that of one band with both spins which would hold as many carriers as all their valleys do, is 13.3 mₑ. At the edge's own wavevector, the next band of its spin lies 1.20 eV higher. Among the states within 0.1 eV of the edge, that vertical distance falls to about 1.18 eV. The other spin's edge lies about 1.38 eV higher.", "Holes, whose edge lies at the zone-boundary point k = (0, 0.5, 0): 49.2 mₑ along a, 870 at 4° from the normal to the ac plane and 3000 at 8° from c, with a harmonic mean of 140. Their density-of-states mass, that of one band with both spins which would hold as many carriers as all their valleys do, is 12.0 mₑ. At the edge's own wavevector, the next band of its spin lies 0.24 eV lower. Among the states within 0.1 eV of the edge, that vertical distance falls to about 0.19 eV. The other spin's edge lies about 0.08 eV lower.", "HSE06 puts the valence top at Γ, so the holes' masses may differ from these.", "The gap of these bands, 1.93 eV, is well under HSE06's, 4.53, but HSE06 can overstate the gaps of such compounds, so either may be the nearer.", "The remaining notes are on the crystal's structure and ground state.", "Its volume ends 7% smaller than in the measured structure from which it began. The calculation leaves out thermal and zero-point expansion.", "The magnetic order is undecided, since the lowest states are too close to rank with confidence. The spins lie 7.1 Å or more apart and hardly couple, so they would be paramagnetic at all but the lowest temperatures."], "on_the_method": {"known_error": "We have no test on magnets or on crystals of molecules or on bands as narrow as its electrons' and holes', whose masses depend strongly on the functional, and whose real carriers often hop as small polarons."}}, "run_times": {"this_property": ["r²SCAN+rVV10 single point with band energies, 4 runs (71 atoms, 72 k-points, spin-polarised): from 1.9 min (bands at 51 k-points) to 5.5 min (bands at 320 k-points) on 16 vCPUs (AMD EPYC), summing to 14 min.", "BoltzTraP2, band interpolation and Boltzmann transport (71 atoms, 4 bands, 51 irreducible k-points): 2 s on 4 vCPUs (AMD EPYC).", "Together these used 3.8 vCPU-hours."]}}